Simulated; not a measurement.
{"formula": "VCo2Rh", "space_group": "P4/mmm", "property": "magnetic moments under pressure", "method": {"name": "r²SCAN, from cells of slightly less and more volume with the shape and atoms relaxed, at 0 K", "program": "dft", "known_error": "In our tests of r²SCAN on three strongly magnetic metals, the net moment's fall with pressure was within 12% of the measured one in two of them, but three times too small in YFe₂, and in 29 crystals whose d ln m/d ln V was 1 or more, another meta-GGA found no magnetic order in half, and typically differed by a factor of two in the rest."}, "notes": ["The remaining notes are on the crystal's structure and ground state.", "r²SCAN puts the magnetic metals Cr, Fe and Co too low in energy beside many of their compounds, so one that has been made can seem unstable, most of all where that element is among its competing phases.", "r²SCAN can give a metal moments that are too large, or that the real one lacks, and can choose the wrong order."], "values": {"log_moment_slope_with_log_volume": 1.76, "hydrostatic_bulk_modulus_GPa": 205}, "structure": {"cell": {"a": 3.582, "c": 3.757}, "sites": [["V", "1a", 0, 0, 0], ["Co", "2e", 0, 0.5, 0.5], ["Rh", "1c", 0.5, 0.5, 0]], "relaxed_in": "r²SCAN", "starting_structure": "a calculated one from the Alexandria database"}, "ground_state": {"method": "r²SCAN", "program": "dft", "energy_above_hull_meV_per_atom": 43, "magnetic_order": "ferrimagnetic"}, "notes_on_the_results": {"notes": ["With 2% less and more volume (steps of 0.02 in ln V), and the shape and atoms relaxed, in the same magnetic order, the pressure changes by +4.31 and −3.90 GPa, which is a bulk modulus of 205 GPa. Each 1% of volume changes a by 0.28% and c by 0.45%.", "The integral of the spin density's size, which is 1.28 μB per atom, changes by −3.56% when squeezed and by +3.46% when stretched, so d ln m/d ln V is 1.76. The net moment changes by −0.001 and −0.001 μB per formula unit."]}, "run_times": {"this_property": ["r²SCAN relaxation in a fixed cell, 7 runs (4 atoms, 4,056 k-points, spin-polarised, 1 step): 7 to 15 s each on 16 vCPUs, summing to 75 s."]}}